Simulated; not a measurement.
{"formula": "CaAgVO4", "space_group": "Pnma", "property": "a calculation that gave no result", "of": {"calculation": "the vibrations' shifts with pressure"}, "method": {"name": "the vibrations' shifts with pressure, for the crystal as relaxed in r²SCAN", "program": "dft"}, "notes": ["The remaining notes are on the crystal's structure and ground state.", "r²SCAN puts Cu's and Ag's filled d levels too high, so such a compound's gap is typically 0.8 to 1.5 eV too narrow, and can close."], "structure": {"cell": {"a": 7.035, "b": 5.896, "c": 9.346}, "sites": [["Ag", "4c", 0.2166, 0.25, 0.062], ["Ca", "4c", 0.4988, 0.25, 0.7651], ["V", "4c", 0.2417, 0.25, 0.3967], ["O", "4c", 0.0316, 0.25, 0.4844], ["O", "4c", 0.4191, 0.25, 0.5207], ["O", "8d", 0.2434, 0.509, 0.79]], "relaxed_in": "r²SCAN", "starting_structure": "a calculated one from the Materials Cloud three-dimensional crystals database, as copied in the data set Massive Atomic Diversity"}, "ground_state": {"method": "r²SCAN", "program": "dft", "energy_above_hull_meV_per_atom": 0, "magnetic_order": "none"}, "notes_on_the_results": {"notes": ["No shifts with pressure are given, since the structure rearranges, with atoms moving by up to 0.24 Å."]}, "run_times": {"this_calculation": ["r²SCAN relaxation in a fixed cell, 8 runs (28 atoms, 96 k-points): from 18 s (1 step) to 50 s (6 steps) on 16 vCPUs (AMD EPYC), summing to 5.1 min."]}}